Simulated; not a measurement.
{"formula": "Y2TiMoO8", "space_group": "I-4", "property": "Pockels effect", "method": {"name": "r²SCAN perturbation theory for χ⁽²⁾, the Raman tensors, the Born charges and the vibrations at Γ, in a clamped cell at 0 K and at low optical frequency", "program": "The DFT code, with our own scripts for combining those by Veithen, Gonze and Ghosez's formula", "known_error": "In our tests on ten bulk crystals with gaps over 1.5 eV in r²SCAN, a main entry was typically 16% from the measured one and 0.6 to 1.3 times it, but three or four times off against films of AlN and GaN, and other entries were rougher."}, "notes": ["r is in Voigt's notation, with x, y and z along a, b and c. Symmetry gives the entries that aren't listed, and all change sign in the inverted crystal.", "Each largest value is over all polarisations of the light and directions of the field. The field's sense, which isn't given, is the one that makes r positive, and its parts' signs follow that.", "A field E changes the refractive index n by −n³rE/2.", "The remaining notes are on the crystal's structure and ground state.", "The gap in r²SCAN is typically 20 to 30% too narrow, by our tests."], "caution": "The crystal's structure or ground state is in some doubt; see the notes after the results.", "structure": {"cell": {"a": 5.138, "c": 11.02}, "sites": [["Y", "2a", 0, 0, 0], ["Y", "2c", 0, 0.5, 0.25], ["Ti", "2b", 0, 0, 0.5], ["Mo", "2d", 0, 0.5, 0.75], ["O", "8g", 0.1613, 0.2517, 0.834], ["O", "8g", 0.1695, 0.7467, 0.4114]], "relaxed_in": "r²SCAN", "starting_structure": "a guess, made by putting other elements into another crystal's structure, and relaxing or resizing it with learned potentials"}, "values": {"largest_r_pm_per_V": 4.36, "largest_n3r_pm_per_V": 42.9, "largest_n3r_over_the_permittivity_along_the_field_pm_per_V": 2.55, "of_the_largest_r": {"light_polarised": "at θ = 50° from z and φ = 29° from x", "field": "at θ = 65° from z and φ = 45° from x", "electrons_part_pm_per_V": 1.35, "ions_part_pm_per_V": 3.01, "clamped_permittivity_along_the_field": 18.0, "vibrations_that_give_most": [{"frequency_cm-1": 135, "part_pm_per_V": 0.94, "kinetic_energy": "55% on O, 24% on Mo and 19% on Y"}, {"frequency_cm-1": 242, "part_pm_per_V": 0.63, "kinetic_energy": "35% on O, 33% on Y and 32% on Ti"}, {"frequency_cm-1": 620, "part_pm_per_V": 0.36, "kinetic_energy": "68% on O and 30% on Ti"}]}, "of_the_largest_n3r_over_the_permittivity": {"light_polarised": "at θ = 61° from z and φ = 29° from x", "field": "at θ = 37° from z and φ = 45° from x", "refractive_index": 2.154, "r_pm_per_V": 3.95, "electrons_part_pm_per_V": 1.3, "ions_part_pm_per_V": 2.65, "clamped_permittivity_along_the_field": 15.4, "vibrations_that_give_most": [{"frequency_cm-1": 135, "part_pm_per_V": 0.54, "kinetic_energy": "55% on O, 24% on Mo and 19% on Y"}, {"frequency_cm-1": 106, "part_pm_per_V": 0.37, "kinetic_energy": "51% on Mo, 27% on O and 17% on Y"}]}, "r_pm_per_V": {"r41": -3.87, "r63": -2.64, "r13": -1.64, "r51": -1.09}, "electrons_parts_pm_per_V": {"r41": -1.12, "r63": -1.05, "r13": -0.44, "r51": -0.47}, "ions_parts_pm_per_V": {"r41": -2.75, "r63": -1.59, "r13": -1.2, "r51": -0.61}, "refractive_indices_for_light_polarised": {"across c": 2.171, "along c": 2.1}}, "ground_state": {"method": "r²SCAN", "program": "dft", "energy_above_hull_meV_per_atom": 0, "magnetic_order": "none"}, "notes_on_the_results": {"notes": ["The electrons' response keeps r²SCAN's own gap, which is about 2.8 eV on its k-mesh, though a mesh can miss the band edges. The cell is clamped, as above its acoustic resonances, so the part that a piezoelectric strain adds is left out.", "The product n³r is largest for about the same light and field as r.", "The remaining notes are on the crystal's structure and ground state.", "In a separate calculation of its elastic constants at 0 K, a strain lowered the structure's energy, so it came out mechanically unstable. These values are for it undistorted."]}, "run_times": {"this_property": ["r²SCAN DFPT Raman tensors and χ⁽²⁾ with their ground state (12 atoms, 5×5×5 k-mesh, further k-points of its own for the field's response): 27 s on 16 vCPUs (AMD EPYC).", "r²SCAN DFPT Γ-point phonons, permittivity and Born charges with their ground state (12 atoms, 128 k-points, further k-points of its own for the field's response): 25 s on 16 vCPUs (AMD EPYC).", "Together these used 14 vCPU-minutes."]}}